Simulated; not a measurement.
{"formula": "Cs4AlSbCl12", "space_group": "P4/mmm", "property": "relaxed structure and formation energy", "method": {"name": "r²SCAN+rVV10", "program": "dft"}, "notes": ["A learned potential took the relaxation's first steps, and DFT finished it. No distortion of lower symmetry was looked for, except any that an order of spins or orbitals brings, so the crystal may be unstable against one.", "The values with spin–orbit coupling rest on a further run, with no atom moved. All the others leave it out.", "The hull is built from a list of measured and predicted phases of these elements, in the same method. Most of those were relaxed by a learned potential and then loosely by DFT, which in a few left the potential's cell as it was.", "A label such as Cl1 counts that element's sites, in the structure's order.", "The formation energy is relative to bcc Cs, fcc Al, rhombohedral Sb and Cl₂ molecules.", "Our list of phases has no other structure of this formula, so none was compared."], "caution": "Some of these results are doubtful; see the notes after them.", "values": {"formation_energy_eV_per_atom": -1.873, "energy_above_hull_meV_per_atom": 0, "cohesive_energy_eV_per_atom": 3.28, "band_gap_eV": 0.96, "density_g_per_cm3": 3.47, "volume_Å3_per_atom": 29.44, "magnetic_order": "none", "formation_energy_with_spin_orbit_eV_per_atom": -1.871, "band_gap_with_spin_orbit_eV": 0.96, "dimensions_of_bonding": 3, "is_polar": false, "nearest_neighbours_Å": {"Al–Cl": 2.35, "Sb–Cl": 2.39, "Cs–Cl": 3.46}, "neighbours": {"Cs": "12 Cl at 3.46 to 3.76 Å [CsCl₁₂ cuboctahedron]", "Al": "6 Cl (4 at 2.35 and 2 at 2.36 Å) [AlCl₆ octahedron]", "Sb": "6 Cl (2 at 2.39 and 4 at 2.40 Å) [SbCl₆ octahedron]", "Cl1 and Cl3": "1 Al at 2.35 to 2.36 Å and 4 Cs at 3.46 to 3.61 Å", "Cl2 and Cl4": "1 Sb at 2.39 to 2.40 Å and 4 Cs at 3.63 to 3.76 Å"}, "lowest_mixture_of_other_formulas": [{"formula": "CsSbCl6", "space_group": "C2/c", "share_of_atoms": 0.444, "formation_energy_eV_per_atom": -1.395, "structure_is_from": "the Materials Project"}, {"formula": "CsAlCl4", "space_group": "Pnma", "share_of_atoms": 0.333, "formation_energy_eV_per_atom": -2.144, "structure_is_from": "the Materials Project"}, {"formula": "CsCl", "space_group": "Pm-3m", "share_of_atoms": 0.222, "formation_energy_eV_per_atom": -2.341, "structure_is_from": "the Materials Project"}], "energy_above_that_mixture_meV_per_atom": -18}, "structure": {"cell": {"a": 7.223, "c": 10.157}, "sites": [["Cs", "4i", 0, 0.5, 0.2282], ["Al", "1a", 0, 0, 0], ["Sb", "1d", 0.5, 0.5, 0.5], ["Cl", "2g", 0, 0, 0.2325], ["Cl", "2h", 0.5, 0.5, 0.2643], ["Cl", "4j", 0.2296, 0.2296, 0], ["Cl", "4k", 0.2654, 0.2654, 0.5]], "relaxed_in": "r²SCAN+rVV10", "before_relaxation": {"source": "a guess, made by putting other elements into another crystal's structure, and relaxing or resizing it with learned potentials", "space_group": "P4/mmm", "cell": {"a": 7.348, "c": 10.369}, "sites": [["Cs", "4i", 0, 0.5, 0.2244], ["Al", "1a", 0, 0, 0], ["Sb", "1d", 0.5, 0.5, 0.5], ["Cl", "2g", 0, 0, 0.2273], ["Cl", "2h", 0.5, 0.5, 0.2688], ["Cl", "4j", 0.2258, 0.2258, 0], ["Cl", "4k", 0.2691, 0.2691, 0.5]]}}, "notes_on_the_results": {"notes": ["The relaxed crystal is itself among the listed phases, one built by analogy with a form of Cs₄InSbCl₁₂.", "No moments survive from a start with parallel spins.", "Whether the band gap is direct is left open, since the calculated cell is nearly 4 copies of a smaller one, whose bands it folds together.", "At its size, the gap in r²SCAN+rVV10 is typically 20 to 40% too narrow, by our tests, and can be under half the real one."], "on_the_method": {"known_error": "On compounds with a large volume per atom in our tests, it missed measured formation enthalpies by 0.06 eV per atom and volumes by 1.7% on average. Its competing phases and elements may have used any of our builds. Put on one zero, their energies agreed within 0.13 meV per atom in nine of ten, but about one magnetic run in fifty ended in another state."}}, "run_times": {"relaxation_and_ground_state": ["The learned potential PET-MAD, first guess at the structure, which DFT may not use (18 atoms): 21 s on 4 vCPUs (Intel Xeon).", "r²SCAN+rVV10 single point, 3 runs (18 atoms): from 13 s (36 k-points) to 25 s (3×3×3 k-mesh, spin-polarised) on 4 vCPUs (Intel Xeon), summing to 56 s.", "r²SCAN+rVV10 relaxation (18 atoms, 36 k-points, 6 steps): 6 s on 16 vCPUs (AMD EPYC).", "r²SCAN+rVV10 single point with band energies, 3 runs (18 atoms, 72 k-points): from 7 s (bands at 45 k-points) to 10 s (bands at 5 k-points) on 16 vCPUs, summing to 27 s.", "r²SCAN+rVV10+SOC single point with band energies (18 atoms, 36 k-points, bands at 9 k-points): 28 s on 16 vCPUs (Intel Xeon).", "Together these used 21 vCPU-minutes."]}}